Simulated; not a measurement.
{"formula": "ZnIn2Po4", "space_group": "I-4", "property": "refractive index and optical absorption", "method": {"name": "r²SCAN+rVV10 by independent particles, moved to HSE06's gap, without excitons, local fields, phonons or spin–orbit coupling", "program": "dft", "known_error": "In our test on PbTe, whose gap spin–orbit coupling nearly closes, this method falsely made it a solar cell of 28% efficiency."}, "notes": ["If p, d or f levels of Po form a band edge, spin–orbit coupling mixes them, which can shrink the spread between polarisations.", "The onsets share the error of HSE06's gap. We have no test against measurement on compounds of Po or At, and in our tests on 56 of Tl, Pb or Bi, HSE06 without spin–orbit coupling missed the measured gap by 0.5 eV on average, and was usually too wide.", "The remaining notes are on the crystal's structure and ground state.", "Nearly all the compounds of Po from which the hull is built are copies of like elements' compounds, so a missing competing phase is likelier than usual.", "Without spin–orbit coupling, the gap in r²SCAN+rVV10 of a compound of Pb, Bi or Po can be far wider than the real one, as it is in PbTe and Bi₂Te₃.", "With spin–orbit coupling a gap in r²SCAN+rVV10 is usually too narrow, so it needn't be nearer the real one than the gap without."], "caution": "Some of these results are doubtful; see the notes after them.", "structure": {"cell": {"a": 6.301, "c": 12.702}, "sites": [["Zn", "2a", 0, 0, 0], ["In", "2b", 0, 0, 0.5], ["In", "2c", 0, 0.5, 0.25], ["Po", "8g", 0.2072, 0.2706, 0.8654]], "relaxed_in": "r²SCAN+rVV10", "starting_structure": "a guess, made by putting other elements into another crystal's structure, with its cell estimated from like compounds, by learned potentials and a fit to DFT's volumes"}, "values": {"refractive_index_at_long_wavelengths": 3.49, "electronic_permittivity": 12.2, "refractive_index_at_589_nm": 4.74, "refractive_index_at_589_nm_by_polarisation": {"across c": 4.8, "along c": 4.61}, "birefringence_at_long_wavelengths": 0.134, "birefringence_at_589_nm": 0.192, "abbe_number": null, "onset_of_direct_absorption_at_1_per_μm_eV": 0.71, "onset_above_band_gap_eV": 0.11, "onset_of_direct_absorption_at_10_per_μm_eV": 1.9, "direct_absorption_at_589_nm_per_μm": 32, "efficiency_of_an_ideal_solar_cell_0.5_μm_thick_by_direct_absorption_percent": 17.8}, "ground_state": {"method": "r²SCAN+rVV10", "program": "dft", "energy_above_hull_meV_per_atom": 0, "magnetic_order": "none"}, "notes_on_the_results": {"notes": ["Spin–orbit coupling takes much of HSE06's gap, so this spectrum, which lacks it, may be far from the real one.", "Every transition is moved up by 0.22 eV, which makes the least direct gap 0.60 eV, as in HSE06. That is also its band gap.", "The transition across r²SCAN+rVV10's least direct gap, at Γ, is allowed: its Kane energy 2|p|²/m is 8.61 eV, as a mean over polarisations (13 across c and 0.00 along c). That is summed over the 2 transitions within about 0.03 eV of the lowest.", "Some polarisation reaches 1 per μm at 0.66 eV, and at 0.84 eV all of them do, a spread of 0.18 eV. By axis, it is first reached at 0.66 eV across c and 0.84 eV along c.", "Up to 8 eV, the mean ε₂, smoothed by 0.1 eV, has peaks of 15 at 2.2 eV and 15 at 3.8 eV.", "Light of 589 nm lies above the direct gap, so the index there is the real part of a complex one, which we haven't tested and which can change fast with the wavelength. The mean index doesn't rise from 656 nm to 486, where it is 4.32 and 3.21, so it has no Abbe number.", "Sunlight (AM1.5G) offers 62.1 mA/cm² above the band gap of 0.60 eV, of which a film 500 nm thick on a mirror, with no reflection at its front, absorbs 57.9. With only the radiative loss of a perfect absorber with that gap, a film's efficiency would be 17.8%.", "Spin–orbit coupling, which is left out, leaves little or no band gap, and may move the onsets too. A solar cell's efficiency could be far from this one."]}, "run_times": {"this_property": ["HSE06 single point with band energies (7 atoms, 75 k-points, bands at 1 k-point): 55 s on 16 vCPUs (Intel Xeon).", "r²SCAN+rVV10 single point with independent-particle optics, 2 runs (7 atoms, 128 k-points): 2.0 min (1 k-point for the optics, 11 empty bands) and 17 min (44 empty bands, k·p interpolation between the k-points) on 4 vCPUs (Intel Xeon).", "Together these used 89 vCPU-minutes."]}}